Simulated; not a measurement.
{"formula": "Ta2Al4C5", "space_group": "R-3m", "property": "relaxed structure and formation energy", "method": {"name": "r²SCAN", "program": "dft", "known_error": "On alloys and other crystals with few anions or none in our tests, it missed measured formation enthalpies by 0.05 eV per atom and volumes by 1.5% on average. Its competing phases and elements may have used one too. Put on one zero, their energies agreed within 0.13 meV per atom in nine of ten, but about one magnetic run in fifty ended in another state."}, "notes": ["A learned potential took the relaxation's first steps, and DFT finished it. No distortion of lower symmetry was looked for, except any that an order of spins or orbitals brings, so the crystal may be unstable against one.", "The values with spin–orbit coupling rest on a further run, with no atom moved. All the others leave it out.", "The hull is built from a list of measured and predicted phases of these elements, in the same method. Most of those were relaxed by a learned potential and then loosely by DFT, which in a few left the potential's cell as it was.", "In our tests the cohesive energies of 22 transition metals missed by 0.4 eV per atom on average, and a compound carries its elements' errors in proportion.", "The states at the Fermi level are averaged over about 0.1 eV.", "A label such as Al1 counts that element's sites, in the structure's order.", "The formation energy is relative to bcc Ta, fcc Al and graphite.", "Our list of phases has no other structure of this formula, so none was compared."], "values": {"formation_energy_eV_per_atom": -0.346, "energy_above_hull_meV_per_atom": 44, "cohesive_energy_eV_per_atom": 6.56, "band_gap_eV": 0.0, "states_at_fermi_level_per_eV_per_atom": 0.13, "unenhanced_sommerfeld_coefficient_mJ_per_K2_per_mol_of_atoms": 0.3, "density_g_per_cm3": 7.13, "volume_Å3_per_atom": 11.21, "magnetic_order": "none", "formation_energy_with_spin_orbit_eV_per_atom": -0.343, "band_gap_with_spin_orbit_eV": 0.0, "states_at_fermi_level_with_spin_orbit_per_eV_per_atom": 0.13, "dimensions_of_bonding": 3, "is_polar": false, "nearest_neighbours_Å": {"Al–C": 1.91, "Ta–C": 2.23}, "neighbours": {"Ta": "6 C (3 at 2.23 and 3 at 2.34 Å), 3 Al at 2.98 Å and 9 Ta (3 at 3.05 and 6 at 3.26 Å) [TaC₆ octahedron]", "Al1": "4 C (1 at 1.92 and 3 at 2.10 Å), 3 Al at 2.94 Å and 3 Ta at 2.98 Å [AlC₄ tetrahedron, angles 102 to 116°]", "Al2": "4 C (3 at 1.91 and 1 at 2.19 Å) and 3 Al at 2.64 Å [AlC₄ tetrahedron, uneven bonds, angles 100 to 117°]", "C1": "6 Ta at 2.23 Å", "C2": "5 Al (3 at 1.91, 1 at 1.92 and 1 at 2.19 Å)", "C3": "3 Al at 2.10 Å and 3 Ta at 2.34 Å"}, "lowest_mixture_of_other_formulas": [{"formula": "Al4C3", "space_group": "R-3m", "share_of_atoms": 0.636, "formation_energy_eV_per_atom": -0.22, "structure_is_from": "the Materials Project"}, {"formula": "TaC", "space_group": "Fm-3m", "share_of_atoms": 0.364, "formation_energy_eV_per_atom": -0.688, "structure_is_from": "the Materials Project"}], "energy_above_that_mixture_meV_per_atom": 44}, "structure": {"cell": {"a": 3.262, "c": 40.14}, "sites": [["Ta", "6c", 0, 0, 0.3631], ["Al", "6c", 0, 0, 0.0873], ["Al", "6c", 0, 0, 0.1897], ["C", "3a", 0, 0, 0], ["C", "6c", 0, 0, 0.1351], ["C", "6c", 0, 0, 0.269]], "relaxed_in": "r²SCAN", "before_relaxation": {"source": "a calculated one from the Alexandria database", "space_group": "R-3m", "cell": {"a": 3.277, "c": 40.378}, "sites": [["Ta", "6c", 0, 0, 0.3631], ["Al", "6c", 0, 0, 0.0872], ["Al", "6c", 0, 0, 0.1899], ["C", "3a", 0, 0, 0], ["C", "6c", 0, 0, 0.135], ["C", "6c", 0, 0, 0.2691]]}}, "notes_on_the_results": {"notes": ["The relaxed crystal is itself among the listed phases, one from Alexandria.", "No moments survive from a start with parallel spins.", "Its electrons could fill whole bands, but these overlap the next by at least 0.87 eV."]}, "run_times": {"relaxation_and_ground_state": ["The learned potential PET-MAD, first guess at the structure, which DFT may not use (11 atoms): 12 s on 4 vCPUs (Intel Xeon).", "r²SCAN single point, 4 runs (11 atoms): from 3 s (289 k-points, light settings) to 9 s (100 k-points, spin-polarised) on 4 vCPUs (AMD EPYC), summing to 21 s.", "r²SCAN relaxation (11 atoms, 361 k-points, 6 steps): 7 s on 16 vCPUs (AMD EPYC).", "r²SCAN single point with band energies (11 atoms, 361 k-points, bands at 165 k-points): 8 s on 16 vCPUs (AMD EPYC).", "r²SCAN single point with density of states (11 atoms, 196 k-points, 1,568-point k-mesh for the density of states): 6 s on 16 vCPUs (AMD EPYC).", "r²SCAN+SOC single point with density of states (11 atoms, 196 k-points, 1,568-point k-mesh for the density of states): 10 s on 16 vCPUs (AMD EPYC).", "Together these used 10 vCPU-minutes."]}}